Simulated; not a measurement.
{"formula": "NbS3", "space_group": "P2_1/c", "property": "point defect", "of": {"defect": "Se on S's site", "site": ["S", "4e", 0.3763, 0.1646, 0.5928]}, "method": {"name": "HSE06 supercell at one k-point, with the atoms held where r²SCAN+rVV10 left them after a search in PBEsol, and corrected for its size", "program": "VASP 6.6.1, with our DFT code for the band gap and the permittivities, and pydefect 0.10.1 for the correction"}, "notes": ["An electron that might trap itself beside it wasn't sought."], "caution": "Some of these results are doubtful; see the notes after them.", "values": {"stable_charges": null, "transition_levels": null}, "structure": {"cell": {"a": 6.755, "b": 4.995, "c": 18.222, "beta": 90.07}, "sites": [["Nb", "4e", 0.0973, 0.1346, 0.1723], ["Nb", "4e", 0.3508, 0.6351, 0.3231], ["S", "4e", 0.1144, 0.6348, 0.2184], ["S", "4e", 0.1328, 0.0729, 0.9184], ["S", "4e", 0.1324, 0.6701, 0.9219], ["S", "4e", 0.3661, 0.135, 0.272], ["S", "4e", 0.3763, 0.1646, 0.5928], ["S", "4e", 0.3772, 0.5673, 0.5937]], "relaxed_in": "r²SCAN+rVV10", "starting_structure": "a calculated one from the Open Quantum Materials Database"}, "ground_state": {"method": "r²SCAN+rVV10", "program": "our DFT code", "energy_above_hull_meV_per_atom": 21, "magnetic_order": "none"}, "notes_on_the_results": {"notes": ["Charges from +2 to −2 were calculated, in a supercell of 128 atoms whose images lie 12.1 Å apart. There, at one mean-value k-point, away from Γ, VASP relaxed 16 defect structures with PBEsol, and then, with r²SCAN+rVV10, the best at each charge that the defect held. A relaxation stops, often at its first step in the second functional, once it is predicted to gain under 4 meV more in the first or 8 meV in the second, and that gain is counted. One that runs out of steps may have up to 50 meV left. The size correction (after Kumagai and Oba) uses a static permittivity of 6.5 to 13.2 by axis. Of three sites it is on the one that is lowest at a charge of 0, by 0.05 and 0.26 eV in PBEsol. Its other charges were started only there, and on another site its levels may differ. Of the six sites that S has, only three were calculated.", "VASP then ran HSE06 on two of the defect's structures and on the perfect cell, with the atoms held. Those are the states that were stable in r²SCAN or might become so, and the hybrid hasn't tested any other charge. The valence-band top is the perfect cell's highest level, moved by r²SCAN's step from its k-point to the true top, and the gap of 1.1 eV is HSE06's by our DFT code.", "Its levels in HSE06 aren't settled, since not every run finished soundly.", "Counting from the valence-band top, the study from r²SCAN+rVV10's energies, in the same gap, has no level in the gap.", "These further numbers aren't settled. HSE06 has only a state at a charge of 0, and so no level.", "The remaining notes are on the crystal's structure and ground state.", "The crystal lies 21 meV per atom above another structure of this formula, one from the Materials Project in space group P2_1/m.", "In r²SCAN+rVV10, a gap as narrow as this crystal's is often half the real one, or less."], "on_the_method": {"known_error": "This sort of defect wasn't checked systematically, but donors' levels deeper than 0.1 eV were 0.3 eV from measured ones on average, and anion vacancies' 0.5 eV."}}, "run_times": {"this_property": ["Our DFT code, r²SCAN single point (32 atoms, 16 k-points): 17 s on 4 vCPUs (AMD EPYC).", "Our DFT code, r²SCAN single point (32 atoms, 60 k-points): 17 s on 16 vCPUs (AMD EPYC).", "Our DFT code, r²SCAN single point with band energies, 3 runs (32 atoms, 40 k-points): from 16 s (bands at 9 k-points) to 35 s (bands at 97 k-points) on 16 vCPUs (AMD EPYC), summing to 74 s.", "Our DFT code, HSE06 single point with band energies (32 atoms, 24 k-points, bands at 2 k-points): 5.5 min on 32 vCPUs (AMD EPYC).", "Our DFT code, r²SCAN single point with band energies (32 atoms, 36 k-points, bands at 4 k-points): 10 s on 16 vCPUs (AMD EPYC).", "Our DFT code, r²SCAN DFPT Γ-point phonons, permittivity and Born charges with their ground state (32 atoms, 60 k-points, further k-points of its own for the field's response): 9.7 min on 16 vCPUs (AMD EPYC).", "pydefect, finite-size charge corrections, 12 runs: 2 to 3 s each on 4 vCPUs (Intel Xeon), summing to 31 s.", "Its runs, timed or not, include those on the perfect crystal, and the semilocal search for the defect's structures."]}}